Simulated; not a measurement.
{"formula": "MgV2O4", "space_group": "I4_1/a", "property": "infrared spectrum", "method": {"name": "PBEsol+U (U = 2.4 eV on V), from the harmonic vibrations at Γ and the Born charges", "program": "dft", "known_error": "In our tests of r²SCAN on 200 measured infrared and Raman lines of 41 crystals, half of the frequencies were within 1.6% and nine in ten within 7%, soft ones worst, but no intensity was compared with a measurement; none of those tests was in PBEsol+U."}, "notes": ["By symmetry, the optical modes are 3Ag + 4Bg + 4Eg, seen in Raman spectra alone; 6Au + 6Eu, seen in infrared spectra alone; and 6Bu, seen in neither.", "The magnetic order has less symmetry than the atoms, and the modes are averaged over its domains, so any splitting that it causes is left out.", "The lines are at their harmonic, transverse frequencies. Stability away from Γ wasn't calculated. Only some are described one by one, mostly the strongest. Intensities are areas, averaged over directions and for a mole of the formula as it's written. A relative one has the largest as 100, and is null where symmetry forbids the line. Brackets give the direction of the field that is absorbed. Only the main shares of the kinetic energy are given. A line with no motion named may still stretch bonds.", "The remaining notes are on the crystal's structure and ground state.", "In our tests on oxides, the gap in r²SCAN with a U missed measured ones by 0.5 eV on average, and was about as often too wide as too narrow.", "r²SCAN+U can choose the wrong magnetic order, or give one to a crystal that really has none.", "With a U, an order of the d orbitals can distort a crystal far more than it really does."], "values": {"infrared_active_lines": 12, "strongest_line_cm-1": 441, "its_intensity_km_per_mol": 1783, "total_intensity_km_per_mol": 5263, "highest_polar_longitudinal_frequency_cm-1": 696, "lines": [{"frequency_cm-1": 178, "symmetry": "Eu (⊥ c)", "relative_intensity": 0, "raman_active": false, "kinetic_energy": "V 80%, O 19%"}, {"frequency_cm-1": 208, "symmetry": "Eu (⊥ c)", "relative_intensity": 8, "raman_active": false, "kinetic_energy": "V 49%, Mg 27%, O 24%"}, {"frequency_cm-1": 393, "symmetry": "Au (∥ c)", "relative_intensity": 53, "raman_active": false, "kinetic_energy": "V 40%, O 33%, Mg 28%", "motion": "stretches V–O"}, {"frequency_cm-1": 414, "symmetry": "Eu (⊥ c)", "relative_intensity": 32, "raman_active": false, "kinetic_energy": "O 41%, V 38%, Mg 21%", "motion": "stretches V–O"}, {"frequency_cm-1": 414, "symmetry": "Au (∥ c)", "relative_intensity": 18, "raman_active": false, "kinetic_energy": "V 38%, O 35%, Mg 27%"}, {"frequency_cm-1": 441, "symmetry": "Eu (⊥ c)", "relative_intensity": 100, "raman_active": false, "kinetic_energy": "O 68%, V 31%", "motion": "stretches V–O"}, {"frequency_cm-1": 459, "symmetry": "Au (∥ c)", "relative_intensity": 9, "raman_active": false, "kinetic_energy": "O 93%", "motion": "stretches V–O"}, {"frequency_cm-1": 601, "symmetry": "Au (∥ c)", "relative_intensity": 25, "raman_active": false, "kinetic_energy": "O 76%, V 18%", "motion": "stretches V–O and Mg–O"}, {"frequency_cm-1": 610, "symmetry": "Eu (⊥ c)", "relative_intensity": 33, "raman_active": false, "kinetic_energy": "O 78%, V 17%", "motion": "stretches V–O and Mg–O"}, {"frequency_cm-1": 659, "symmetry": "Ag", "relative_intensity": null, "raman_active": true, "kinetic_energy": "O 100%"}], "all_absorbing_lines_cm-1": [178, 202, 208, 269, 393, 401, 414, 414, 441, 459, 601, 610], "their_relative_intensities": [0, 1, 8, 7, 53, 8, 32, 18, 100, 9, 25, 33]}, "structure": {"origin_choice": 2, "cell": {"a": 5.991, "c": 8.342}, "sites": [["Mg", "4a", 0, 0.25, 0.125], ["V", "8d", 0, 0, 0.5], ["O", "16f", 0.0083, 0.0189, 0.7396]], "relaxed_in": "r²SCAN+U (U = 1 eV on V)", "starting_structure": "a measured one from the Crystallography Open Database"}, "ground_state": {"method": "r²SCAN+U", "program": "dft", "energy_above_hull_meV_per_atom": 0, "magnetic_order": "antiferromagnetic"}, "notes_on_the_results": {"notes": ["Perturbation theory here doesn't take r²SCAN+U with spin, so the crystal was relaxed again in PBEsol+U, with a U of 2.4 eV on V. These results are for that crystal, and the structure that is given is the one from which it began. The new cell is 0.5% smaller, and its gap on the k-mesh is 1.41 eV.", "The Born charges, as means over directions and each element's atoms, are 2.23 for Mg, 3.11 for V and −2.11 for O.", "The remaining notes are on the crystal's structure and ground state.", "The crystal's relaxation began in space group Fd-3m with 14 atoms in the primitive cell, and didn't keep that symmetry."]}, "run_times": {"this_property": ["PBEsol+U single point, 2 runs (28 atoms, 36 k-points, spin-polarised): 27 to 38 s each on 4 vCPUs (AMD EPYC).", "PBEsol+U search for the lowest filling of the orbitals (28 atoms, 8 k-points, spin-polarised, light settings): 93 s on 4 vCPUs (AMD EPYC).", "PBEsol+U relaxation, 2 runs (28 atoms, spin-polarised): 51 s (36 k-points, 8 steps) and 2.0 min (150 k-points, 2 steps) on 16 vCPUs.", "PBEsol+U single point with band energies, 2 runs (28 atoms, 150 k-points, spin-polarised): 78 s (bands at 24 k-points) and 1.7 min (bands at 54 k-points) on 16 vCPUs (AMD EPYC).", "PBEsol+U DFPT Γ-point phonons, permittivity and Born charges with their ground state (28 atoms, 64 k-points, 64-point k-mesh for the field's response in a reduced basis, spin-polarised): 46 min on 16 vCPUs (AMD EPYC).", "Together these used 14 vCPU-hours."]}}